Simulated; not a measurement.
{"formula": "Sr3Ir4Zn4", "space_group": "I-43m", "property": "relaxed structure and formation energy", "method": {"name": "r²SCAN", "program": "dft", "known_error": "On alloys and other crystals with few anions or none in our tests, it missed measured formation enthalpies by 0.05 eV per atom and volumes by 1.5% on average. Its competing phases and elements may have used any of our builds. Put on one zero, their energies agreed within 0.13 meV per atom in nine of ten, but about one magnetic run in fifty ended in another state."}, "notes": ["A learned potential took the relaxation's first steps, and DFT finished it. No distortion of lower symmetry was looked for, except any that an order of spins or orbitals brings, so the crystal may be unstable against one.", "The values with spin–orbit coupling rest on a further run, with no atom moved. All the others leave it out.", "The hull is built from a list of measured and predicted phases of these elements, in the same method. Most of those were relaxed by a learned potential and then loosely by DFT, which in a few left the potential's cell as it was.", "In our tests the cohesive energies of 22 transition metals missed by 0.4 eV per atom on average, and a compound carries its elements' errors in proportion.", "The states at the Fermi level are averaged over about 0.1 eV.", "The formation energy is relative to fcc Sr (ferromagnetic in r²SCAN, unlike the real metal; the moments lower that metal by about 8 meV per Sr atom), fcc Ir and hcp Zn.", "Our list of phases has no other structure of this formula, so none was compared."], "values": {"formation_energy_eV_per_atom": -0.375, "energy_above_hull_meV_per_atom": 3, "cohesive_energy_eV_per_atom": 3.99, "band_gap_eV": 0.0, "states_at_fermi_level_per_eV_per_atom": 0.07, "unenhanced_sommerfeld_coefficient_mJ_per_K2_per_mol_of_atoms": 0.17, "density_g_per_cm3": 9.18, "volume_Å3_per_atom": 21.27, "magnetic_order": "none", "formation_energy_with_spin_orbit_eV_per_atom": -0.365, "band_gap_with_spin_orbit_eV": 0.0, "states_at_fermi_level_with_spin_orbit_per_eV_per_atom": 0.09, "dimensions_of_bonding": 3, "is_polar": false, "nearest_neighbours_Å": {"Ir–Zn": 2.45, "Sr–Zn": 3.19}, "neighbours": {"Sr": "8 Zn (4 at 3.19 and 4 at 3.66 Å), 4 Ir at 3.23 Å and 4 Sr at 3.88 Å", "Ir": "4 Zn (1 at 2.45 and 3 at 2.60 Å), 3 Ir at 2.66 Å and 3 Sr at 3.23 Å", "Zn": "4 Ir (1 at 2.45 and 3 at 2.60 Å) and 6 Sr (3 at 3.19 and 3 at 3.66 Å)"}, "lowest_mixture_of_other_formulas": [{"formula": "SrIr2Zn3", "space_group": "P6/mmm", "share_of_atoms": 0.545, "formation_energy_eV_per_atom": -0.383, "structure_is_by_analogy": true}, {"formula": "Sr3Ir3Zn", "space_group": "Cmcm", "share_of_atoms": 0.398, "formation_energy_eV_per_atom": -0.37, "structure_is_from": "Alexandria"}, {"formula": "SrIrZn3", "space_group": "P4/nmm", "share_of_atoms": 0.057, "formation_energy_eV_per_atom": -0.379, "structure_is_from": "OQMD"}], "energy_above_that_mixture_meV_per_atom": 3}, "structure": {"cell": {"a": 7.763}, "sites": [["Sr", "6b", 0, 0.5, 0.5], ["Ir", "8c", 0.1212, 0.1212, 0.1212], ["Zn", "8c", 0.3034, 0.3034, 0.3034]], "relaxed_in": "r²SCAN", "before_relaxation": {"source": "a calculated one from the Alexandria database", "space_group": "I-43m", "cell": {"a": 7.847}, "sites": [["Sr", "6b", 0, 0.5, 0.5], ["Ir", "8c", 0.1208, 0.1208, 0.1208], ["Zn", "8c", 0.3028, 0.3028, 0.3028]]}}, "notes_on_the_results": {"notes": ["The relaxed crystal is itself among the listed phases, one from Alexandria.", "No lower state came from starting with parallel spins.", "It has no gap, as the valence and conduction bands overlap, by at least 0.23 eV.", "With spin–orbit coupling it has no gap, as the valence and conduction bands overlap by at least 0.04 eV. Without it there is none, as they overlap by at least 0.23 eV. The two overlaps come from different k-points, so a change in them needn't all be the coupling's."]}, "run_times": {"relaxation_and_ground_state": ["The learned potential PET-MAD, first guess at the structure, which DFT may not use (11 atoms): 12 s on 4 vCPUs (AMD EPYC).", "r²SCAN single point, 5 runs (11 atoms): from 12 s (6×6×6 k-mesh, light settings) to 21 s (8×8×8 k-mesh) on 4 vCPUs (AMD EPYC), summing to 84 s.", "r²SCAN relaxation (11 atoms, 6×6×6 k-mesh, 5 steps): 22 s on 4 vCPUs (AMD EPYC).", "r²SCAN single point with band energies, 3 runs (11 atoms, 6×6×6 k-mesh): from 17 s (bands at 7 k-points) to 24 s (bands at 50 k-points) on 4 vCPUs (AMD EPYC), summing to 61 s.", "r²SCAN single point with band energies (11 atoms, 6×6×6 k-mesh, bands at 132 k-points): 18 s on 16 vCPUs (AMD EPYC).", "r²SCAN single point with density of states (11 atoms, 5×5×5 k-mesh, 10×10×10 k-mesh for the density of states): 18 s on 4 vCPUs (AMD EPYC).", "r²SCAN+SOC single point with density of states (11 atoms, 5×5×5 k-mesh, 10×10×10 k-mesh for the density of states): 21 s on 16 vCPUs (AMD EPYC).", "r²SCAN+SOC single point with band energies (11 atoms, 5×5×5 k-mesh, bands at 8 k-points): 10 s on 16 vCPUs (AMD EPYC).", "Together these used 26 vCPU-minutes."]}}